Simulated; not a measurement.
{"formula": "K2SiH6", "space_group": "Fm-3m", "property": "spin–orbit splittings at the band edges", "method": {"name": "r²SCAN with spin–orbit coupling", "program": "dft", "known_error": "In our tests on 11 semiconductors with no atom heavier than tellurium, r²SCAN's split-off energies were typically 5% under the measured ones (in Carrier and Wei, arXiv:cond-mat/0403409), while its gaps are usually too narrow, and its spin splittings have had only one test against measurement (Sakano et al., arXiv:1205.3005)."}, "notes": ["The bands, and so the gap, were made self-consistent with spin–orbit coupling, with no atom moved.", "The crystal has an inversion, which with time reversal keeps every level twofold, so no band's spins are split.", "The remaining notes are on the crystal's structure and ground state.", "The gap in r²SCAN is typically 20 to 30% too narrow, by our tests."], "structure": {"cell": {"a": 7.755}, "sites": [["K", "8c", 0.25, 0.25, 0.25], ["Si", "4a", 0, 0, 0], ["H", "24e", 0.2068, 0, 0]], "relaxed_in": "r²SCAN", "starting_structure": "a calculated one, made by putting other elements into a structure from the Materials Project or the Crystallography Open Database and relaxing it with the learned potential PET-OMat"}, "values": {"r²SCAN_gap_without_the_coupling_eV": 2.53, "r²SCAN_gap_with_the_coupling_eV": 2.53, "valence_top_at": "X", "conduction_bottom_at": "Γ", "valence_spin_splitting_meV": 0, "valence_spin_splitting_coefficient_α_eV_Å": 0, "conduction_spin_splitting_meV": 0, "conduction_spin_splitting_coefficient_α_eV_Å": 0}, "ground_state": {"method": "r²SCAN", "program": "dft", "energy_above_hull_meV_per_atom": 0, "magnetic_order": "none"}, "notes_on_the_results": {"notes": ["Without the coupling, neither edge is a threefold level that lies clear of the other bands, so no split-off energy is given."]}, "run_times": {"this_property": ["r²SCAN+SOC single point with band energies (9 atoms, 5×5×5 k-mesh, with a search for the band edges over many further k-points): 4 s on 16 vCPUs (AMD EPYC)."]}}